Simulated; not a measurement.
{"property": "capture of carriers at a defect's level", "host": "β-Si₃N₄", "formula": "Si3N4", "space_group": "P6_3/m", "defect": "Al on a site of Si next to an interstitial H", "symbol": "Al_Si–H_i", "level": "(0/-1)", "method": "Every value is calculated by DFT, and not measured, in our plane-wave PAW DFT code. Each is under its method's name: the screened hybrid HSE06; DD-r²SCAN, which is r²SCAN with a share of 1/ε∞ = 0.248 of unscreened exact exchange; the middle-range hybrid HISS; or plain r²SCAN, whose gap is too narrow. The cell has 168 sites, on r²SCAN's lattice, with one mean-value k-point and smooth cutoffs centred on 480 eV (HSE06 and HISS) and 510 eV (DD-r²SCAN and r²SCAN). Each charge's start came from a search of many sites, shapes and spins in r²SCAN and HSE06, on an earlier build. HSE06 relaxed those starts. To find two states that a downhill path joins, one charge's structure is then given the other charge and relaxed. Each method relaxed both states at those spins, and followed each along the line through the minima, with closed shells kept unpolarised. Lower electronic states were searched for at both minima's structures, and not at the other points. The points take a looser SCF tolerance than the default, which moved a test's energy by under 0.2 meV. Where the carrier leaves its orbital on the defect, the difference of the two curves is extended as a straight line. Levels have Kumagai and Oba's correction (Phys. Rev. B 89, 195205), and count from that method's own band edges. The ions beyond the cell are added, as a second vibration that a point charge displaces, to the relaxation energies, Huang–Rhys factors, light, barriers and cross-sections. Cross-sections follow Alkauskas, Yan and Van de Walle (Phys. Rev. B 90, 075202), on each method's anharmonic curves. All take HSE06's electron–phonon coupling with the bands within 26 meV of the edge, uncorrected for the cell's charge, and a point charge's Sommerfeld factor at HSE06's harmonic mean mass. That analysis is by our own code. There is no spin–orbit coupling, dispersion term, vibrational entropy or narrowing of the gap by vibrations.", "lab_check": {"result": "This kind missed most of the marks that were set before it was compared with measurements. Only its levels passed. The figures are HSE06's, mostly for Si, Ge and GaN, and no gate oxide or silicon nitride was checked.", "levels": "Passed in HSE06 and DD-r²SCAN, and missed in the other two. 55 of 57 were found, and missed by 0.13 eV on average (10% of the gap), and by up to 0.67. DD-r²SCAN's missed by 0.13, HISS's by 0.18 and r²SCAN's by 0.28. Differences within a host missed by 0.14 eV, which is 90% of their mean size, though those over 0.2 eV had the right sign in 93% of pairs. The only three in oxides (Ga₂O₃ and ZnO) were all about 0.4 eV too shallow (34 to 71% of their depth). HSE06's gaps of GaN and AlN are 8% too narrow, and the other hybrids' 5 to 16% too wide. Oxides' gaps may be further off.", "relaxation_energies": "Missed. 20 were too large by 0.17 eV on average (53% of the measured mean), as an offset and not a factor, and the other hybrids' were larger still. In GaN about 0.07 eV of that comes from how the measured ones are defined. Changes within a host were good to 28%, and those over 0.1 eV had the right sign in 96% of pairs. Ten phonon energies were 37% too low, largely as they leave out the ions beyond the cell.", "light": "Missed. All 16 energies were too low, by 0.45 eV on average (17%; DD-r²SCAN's missed by 12% and HISS's by 11%) and by up to 1.3 in ZnO, though changes over 0.2 eV within a host all had the right sign. Ten widths in GaN were within 11% on average, but their order was unreliable.", "cross_sections": "Missed badly. 30 of 44 got a value. The 16 that release under three times their relaxation energy were off by a median factor of 10, and by up to 10⁵. The other 14 were off by a median factor of about 6,000, and by up to 10¹⁰ or more, nearly all too low, as were all 7 at attractive centres.", "barriers": "Missed. The cross-sections' own had a value for only 11, which missed by 0.02 eV on average, or as much as their size. Of the 16 classical barriers on the curves, 8 were under 0.1 eV, and the rest were 0.12 to 2.3 eV. So a high barrier or a small cross-section here doesn't show that the real capture is slow."}, "known_error": "A random sample, of 69 levels of 25 defects, was repeated in HSE06 in a cell about twice as large, at one k-point. In gaps over 2 eV the levels moved by 0.3% of the gap on average, the relaxation energies by 1.5% of their mean and the barriers by 5% of theirs. In narrower gaps those were 1.3%, 7% and 27%, the last mostly in a few cases. Cross-sections typically moved under twofold, but at worst by over 10⁵ (in Ge). By the later, fuller set of those repeats, about one in nine distances between the minima, and one in seven Huang–Rhys factors, moved by 10% or more. Searching 26 crossings in all coordinates changed their barriers by about 20% of their mean, and lowered 5 by over 0.1 eV. In a small cell, VASP's HSE06 repeated 172 sums of the two relaxation energies to 0.3% of their mean in the wider gaps, and to 0.5% in the narrower. In one more it ended in another electronic state, and was 55% higher. A barrier that rests on an extended curve is rough. Searching 61 defects again, with three times the random moves, found a lower state at 7 of their 183 stable charges (4%).", "definitions": "Q is the mass-weighted distance along the straight line from the higher charge's minimum (x = 0) to the lower's (x = 1). A charge's relaxation energy is its energy at the other's structure above its own minimum. Its phonon energy is from the cell's curvature along Q about that minimum, and its Huang–Rhys factor counts the phonons in its relaxation. A barrier on the curves is the least classical energy at which the two states meet, with the carrier at its band's edge. Tunnelling or a crossing off the line can make a real activation energy far lower, and a repulsive centre's field adds to it. Marcus's is (released − λ)²/4λ, for the mean relaxation energy λ, where the two are within twofold. A capture is inverted if it releases more than the final charge's relaxation energy. Light's energies are vertical ones, between the level and that band's edge. They're given where they lie in the gap and both charges keep the carrier on the defect, and don't show that it glows. A width is at half height, for a Gaussian. It takes one vibration along the line for all those in the cell, and so is narrower than they would give wherever soft and stiff ones both take part. A cross-section is for direct capture by many phonons alone, into one final structure, and is the coefficient over √(3kT/m), with the density-of-states mass. It leaves out capture through excited or hydrogen-like states, other vibrations, Auger capture and light, so a real one can be far larger. The carrier is taken to be in its band, though many oxides trap holes by themselves. A host's atom between the sites, with an empty site beside it, has sometimes just swung aside by about 1 Å, with its bonds whole. A small v is a vacancy.", "notes_with_values_in_HSE06_unless_they_name_another_method": ["Some of these results are doubtful; see the notes after them."], "band_gap_eV": {"HSE06": 5.77, "DD-r²SCAN": 6.95, "HISS": 6.62, "r²SCAN": 4.99}, "level_above_valence_band_eV": {"HSE06": 4.61, "DD-r²SCAN": 5.02, "HISS": 5.13, "r²SCAN": 3.77}, "distance_between_the_minima_u½Å": {"HSE06": 1.92, "DD-r²SCAN": 1.9, "HISS": 1.91, "r²SCAN": 1.9}, "longest_move_of_an_atom_Å": {"HSE06": 1.1, "DD-r²SCAN": 1.11, "HISS": 1.13, "r²SCAN": 1.09}, "part_of_each_relaxation_energy_from_ions_beyond_the_cell_eV": 0.21, "states": [{"charge": 0, "net_spin_μB": 0, "structure_in_HSE06": "One H lies between the sites, with 1 N at 1.03 Å. One Al lies on a 4-fold site of Si, with 4 N at 1.78 to 1.97 Å and 1 H at 2.17 Å. Those two atoms are 2.17 Å apart.", "relaxation_energy_eV": {"HSE06": 4.61, "DD-r²SCAN": 4.79, "HISS": 5.14, "r²SCAN": 4.1}, "phonon_energy_meV": {"HSE06": 329, "DD-r²SCAN": 338, "HISS": 347, "r²SCAN": 323}, "Huang_Rhys_factor": {"HSE06": 15.0, "DD-r²SCAN": 15.0, "HISS": 16.0, "r²SCAN": 14.0}}, {"charge": -1, "net_spin_μB": 1, "structure_in_HSE06": "One H lies between the sites, with 5 N at 2.37 to 2.80 Å, 1 Al at 2.59 Å and 2 Si at 2.71 to 2.74 Å. One Al lies on a 4-fold site of Si, with 4 N at 1.83 to 1.84 Å. Those two atoms are 2.59 Å apart.", "relaxation_is_a_rough_one_from_an_extended_curve_in": "HSE06, DD-r²SCAN, HISS and r²SCAN", "relaxation_energy_eV": {"HSE06": 2.39, "DD-r²SCAN": 2.37, "HISS": 2.69, "r²SCAN": 2.42}, "phonon_energy_meV": {"HSE06": 59, "DD-r²SCAN": 61, "HISS": 64, "r²SCAN": 59}, "Huang_Rhys_factor": {"HSE06": 39.0, "DD-r²SCAN": 37.0, "HISS": 41.0, "r²SCAN": 39.0}}], "electron_capture": {"reaction": "Al_Si–H_i(0) + e⁻ → Al_Si–H_i(-1)", "centre": "neutral", "energy_released_eV": {"HSE06": 1.16, "DD-r²SCAN": 1.93, "HISS": 1.49, "r²SCAN": 1.22}, "barrier_rests_on_an_extended_curve_in": "HSE06, DD-r²SCAN, HISS and r²SCAN", "barrier_on_the_curves_eV": {"DD-r²SCAN": 0.07}, "Marcus's_barrier_eV": {"HSE06": 0.39, "HISS": 0.37, "r²SCAN": 0.32}, "absorbed_light_that_frees_the_carrier_eV": {"DD-r²SCAN": 6.72}, "direct_multiphonon_cross_section_at_300_K_cm²": {"HSE06": 3.3e-18, "DD-r²SCAN": 1.4e-15, "HISS": 2.1e-17, "r²SCAN": 4.4e-18}, "its_range_among_the_hybrids_in_decades": 2.6, "in_HSE06": {"coupling_eV_per_u½Å": 0.025, "coupling_taken_at": "Al_Si–H_i(-1)", "Sommerfeld_factor_at_300_K": 1.0, "coefficient_at_300_K_cm³_per_s": 4.6e-11, "cross_section_cm²": {"150 K": 4.5e-18, "450 K": 3.5e-18}, "its_activation_energy_near_300_K_eV": -0.01}}, "hole_capture": {"reaction": "Al_Si–H_i(-1) + h⁺ → Al_Si–H_i(0)", "centre": "attractive", "energy_released_eV": {"HSE06": 4.61, "DD-r²SCAN": 5.02, "HISS": 5.13, "r²SCAN": 3.77}, "barrier_on_the_curves_eV": {"HSE06": 0.0, "DD-r²SCAN": 0.02, "HISS": 0.0, "r²SCAN": 0.03}, "Marcus's_barrier_eV": {"HSE06": 0.09, "HISS": 0.09, "r²SCAN": 0.02}, "emitted_light_eV": {"DD-r²SCAN": 0.23}, "no_cross_section": "No usable electron–phonon coupling was obtained."}, "agreement_between_methods": {"the_level_lies": {"in the gap's upper half": "HSE06, DD-r²SCAN, HISS and r²SCAN"}, "the_lower_barrier_on_the_curves_is": {"the hole's": "HSE06, HISS and r²SCAN", "neither, within 0.05 eV or both too high": "DD-r²SCAN"}, "the_electron's_capture_is": {"not inverted": "HSE06, DD-r²SCAN, HISS and r²SCAN"}, "the_hole's_capture_is": {"not inverted": "HSE06, HISS and r²SCAN", "inverted": "DD-r²SCAN"}, "range_of_λ_among_the_hybrids_as_percent_of_its_mean": 11}, "atoms_in_HSE06": {"orbital_that_takes_the_carrier": "By Löwdin's projections at x = 0.5 and one k-point, which can make like atoms differ, it has 57% on H1 (mostly s) and 27% on N1 (mostly p), and 1% on the half of the atoms that is furthest from the defect.", "bonds_and_near_distances_that_change_most_Å_from_0_to_-1": ["N1–H1 1.028 → 2.367", "N1–Al1 1.971 → 1.838", "Si2–N1 1.797 → 1.694", "N1–Si1 1.796 → 1.694", "N2–Al1 1.783 → 1.828", "Si1–N7 1.709 → 1.736"], "columns": "atom | place at x = 0, in Å from the defect's middle | move to x = 1, in Å | moments at x = 0 and 1, in μB | Bader charges likewise", "nearest_atoms": ["H1 | 0.53 0.94 0.00 | 1.08 -0.21 0.00 | 0.00 0.61 | 0.40 -0.04", "Al1 | -0.53 -0.94 0.00 | 0.04 0.16 0.00 | 0.00 0.03 | 2.50 2.51", "N1 | -0.49 1.02 0.00 | -0.24 0.02 0.00 | 0.00 0.07 | -2.03 -2.38", "N2 | -2.23 -1.49 0.00 | 0.05 0.01 0.00 | 0.00 0.00 | -2.41 -2.40", "N3 | 0.38 -1.23 -1.54 | -0.01 -0.02 0.00 | 0.00 0.01 | -2.41 -2.40", "N4 | 0.38 -1.23 1.54 | -0.01 -0.02 0.00 | 0.00 0.01 | -2.41 -2.40", "Si1 | -0.71 1.97 -1.51 | -0.01 -0.04 0.07 | 0.00 0.01 | 3.18 3.19", "Si2 | -0.71 1.97 1.51 | -0.01 -0.04 -0.07 | 0.00 0.01 | 3.18 3.19", "N5 | 3.06 2.72 0.00 | 0.03 0.04 0.00 | 0.00 0.04 | -2.39 -2.39", "N6 | 2.72 -1.42 0.00 | 0.02 -0.04 0.00 | 0.00 0.04 | -2.39 -2.39", "N7 | -2.10 2.96 -1.44 | -0.01 0.02 -0.03 | 0.00 0.00 | -2.39 -2.40"]}, "curves_in_HSE06": {"columns": "x | Q in u½Å | the cell's energy in eV above its own minimum, of Al_Si–H_i(0) | of Al_Si–H_i(-1). Brackets mark a point that the curve leaves out, as one charge's electrons are changing their state there or before it, and a dash one that wasn't obtained.", "points": ["-0.20 | -0.39 | 2.665 | (4.244)", "-0.16 | -0.31 | 1.450 | (3.031)", "-0.11 | -0.22 | 0.630 | (2.213)", "-0.08 | -0.15 | 0.267 | (1.851)", "0.00 | 0.00 | 0.000 | (1.584)", "0.10 | 0.19 | 0.267 | (1.445)", "0.20 | 0.38 | 0.830 | 1.195", "0.30 | 0.58 | 1.481 | 0.906", "0.40 | 0.77 | 2.120 | 0.637", "0.50 | 0.96 | 2.700 | 0.420", "0.60 | 1.15 | 3.201 | 0.257", "0.70 | 1.35 | 3.615 | 0.140", "0.80 | 1.54 | 3.946 | 0.061", "0.90 | 1.73 | 4.205 | 0.015", "1.00 | 1.92 | 4.402 | 0.000", "1.27 | 2.45 | 4.718 | 0.116", "1.54 | 2.97 | 4.884 | 0.478", "1.82 | 3.49 | (5.144) | 1.116", "2.09 | 4.01 | (5.827) | 2.127"]}, "host_crystal": {"primitive_cell_Å": ["0.0000 0.0000 -2.9061", "3.8027 -6.5865 0.0000", "-7.6055 0.0000 0.0000"], "supercell_matrix": [[0, 2, 1], [0, 1, -1], [-4, -1, 0]], "nearest_image_Å": 13.2, "means_over_directions_in_r²SCAN": {"optical_permittivity": 4.02, "static_permittivity": 7.75, "mean_longitudinal_optical_phonon_meV": 130}, "masses_of_one_band_and_valley_in_HSE06": {"electron": {"density_of_states": 0.71, "harmonic_mean": 0.47}, "hole": {"density_of_states": 1.0, "harmonic_mean": 0.96}}}, "notes_on_the_results": {"notes_with_values_in_HSE06_unless_they_name_another_method": ["This Al_Si–H_i(0) lies 0.25 eV above the lowest that was found at that charge, and so is metastable. The level between the two charges' lowest states is at 4.86 eV from the valence band's edge.", "At the other charge's structure Al_Si–H_i(0) has a lower electronic state than the one whose values are given: by 0.10 eV in HSE06 (net spin 0 μB), 0.17 eV in DD-r²SCAN (net spin 0 μB), 0.16 eV in HISS (net spin 0 μB) and 0.31 eV in r²SCAN (net spin 0 μB).", "Al_Si–H_i(-1) is never the lowest charge (a negative U), by at least 0.85 eV: 0 and -2 are equal at 4.01 eV from the valence band's edge.", "In HSE06 and HISS the curves leave out one or more points at or between the minima, from where the energy or slope breaks from their trend, so barriers beyond that are less sure.", "In HSE06, DD-r²SCAN, HISS and r²SCAN an atom moves by over 0.6 Å, so one straight vibration describes the change only roughly."]}, "run_times": ["HSE06 relaxation and search for lower electronic states in our DFT code, 2 runs (169 atoms): 114 to 251 s each on 32 vCPUs (AMD EPYC).", "HSE06 relaxation and search for lower electronic states in our DFT code, 2 runs (169 atoms): 20 to 29 s each on one H100.", "HSE06 in our DFT code: both charges' relaxations, the points of both curves, and the searches for lower electronic states (169 atoms): 236 s on one H100.", "HSE06 relaxation of the perfect supercell, and band edges in the primitive cell, in our DFT code (168 atoms): 27 s on one H200.", "HSE06 electron–phonon couplings with the band edges in our DFT code (169 atoms): 73 s on one H100.", "DD-r²SCAN in our DFT code: both charges' relaxations, the points of both curves, and the searches for lower electronic states (169 atoms): 206 s on one H100.", "DD-r²SCAN relaxation of the perfect supercell, and band edges in the primitive cell, in our DFT code (168 atoms): 17 s on one H200.", "HISS in our DFT code: both charges' relaxations, the points of both curves, and the searches for lower electronic states (169 atoms): 288 s on one H100.", "HISS relaxation of the perfect supercell, and band edges in the primitive cell, in our DFT code (168 atoms): 37 s on one H200.", "r²SCAN in our DFT code: both charges' relaxations, the points of both curves, and the searches for lower electronic states (169 atoms): 737 s on 32 vCPUs (AMD EPYC 9755).", "r²SCAN relaxation of the perfect supercell, and band edges in the primitive cell, in our DFT code (168 atoms): 12 s on 32 vCPUs (AMD EPYC)."]}